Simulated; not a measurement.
{"formula": "Ta4MoS8", "space_group": "P-3m1", "property": "Bader charges", "method": {"name": "r²SCAN+rVV10, with Bader's analysis of the density", "program": "our DFT code", "known_error": "In our tests on over 100 crystals, our DFT code's and VASP's mean charges of an element differed by 0.01 e in the median, and by about 0.3 e at most, in perchlorates, where our DFT code's match a calculation with all the electrons."}, "notes": ["Sites are numbered by element in the order of the structure's list, and are given only where an element's atoms differ by 0.05 e or more.", "A Bader charge is not an oxidation state: in a salt it's usually smaller, and in an alloy it also counts how the atoms share the space.", "Our own script averages the atoms' charges, and gives any maximum of the density on a bond between two like atoms of a non-metal or metalloid to those atoms.", "Electrons between the atoms, as in an electride, count as an atom's unless the density has a maximum there.", "The values leave out spin–orbit coupling."], "caution": "The crystal's structure or ground state is in some doubt; see the notes after the results.", "values": {"mean_charges_e": {"Ta": 1.73, "Mo": 1.03, "S": -1.0}, "charges_of_unlike_sites_e": {"Ta1": 1.62, "Ta2": 1.85, "S1": -1.25, "S2": -0.88, "S3": -0.93, "S4": -0.93}, "mean_basin_volumes_Å3": {"Ta": 12.8, "Mo": 13.8, "S": 21.1}}, "structure": {"cell": {"a": 3.304, "c": 24.713}, "sites": [["Ta", "2c", 0, 0, 0.1289], ["Ta", "2c", 0, 0, 0.3766], ["Mo", "1a", 0, 0, 0], ["S", "2d", "1/3", "2/3", 0.0646], ["S", "2d", "1/3", "2/3", 0.1918], ["S", "2d", "1/3", "2/3", 0.5603], ["S", "2d", "1/3", "2/3", 0.6866]], "relaxed_in": "r²SCAN+rVV10", "starting_structure": "a calculated one from the Materials Project"}, "ground_state": {"method": "r²SCAN+rVV10", "program": "our DFT code", "energy_above_hull_meV_per_atom": 124, "magnetic_order": "ferromagnetic", "kind_of_order_is_decided_in_this_method": false}, "notes_on_the_results": {"notes": ["The remaining notes are on the crystal's structure and ground state.", "The crystal lies 124 meV per atom above another structure of this formula, one built by analogy with a form of CrNb₄S₈, in space group P6_3/mmc.", "The magnetic order is undecided, since the lowest states are too close to rank with confidence. DFT often gives a metal weak moments that the real one lacks, so this one's may not be real.", "The Ta ions lie on a symmetry axis and, by a rough count from the net moment, may have their d level partly filled. Uniform strains that split it led to no clearly lower state, but no run started from a Jahn–Teller distortion that alternates from ion to ion. So r²SCAN+rVV10 could have missed a gap that needs such a distortion, or an order of the orbitals or charges."]}, "run_times": {"this_property": ["Our DFT code, r²SCAN+rVV10 single point with Bader charges (13 atoms, 450 k-points, spin-polarised): 82 s on 16 vCPUs (Intel Xeon)."]}}